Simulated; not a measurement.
{"property": "hyperfine couplings of a paramagnetic defect, as ESR and ENDOR would see them", "host": "monoclinic HfO₂", "formula": "HfO2", "defect": "Sn on a site of Hf next to an interstitial H", "symbol": "Sn_Hf–H_i", "charge": 0, "spin_S": "1/2", "method": "Every coupling is calculated by DFT, and not measured, in the plane-wave PAW program VASP 6.6.1 (a patched build), with the tensors as in Szász, Hornos, Marsman and Gali (Phys. Rev. B 88, 075202). Each is under its method's name: the screened hybrid HSE06; DD-PBE0, an unscreened hybrid with a share of 1/ε∞ = 0.22 of exact exchange (with ε∞ from r²SCAN in our DFT code); the meta-GGA r²SCAN; or the GGA PBEsol. With less exact exchange a trapped carrier tends to spread further. The cell has 144 sites, on r²SCAN's lattice from our DFT code, with the Γ point alone, a cutoff of 400 eV and the PAW files H, Hf_sv, O and Sn_d_GW. The starting structure and the spin came from an earlier search over sites, shapes and spins, in r²SCAN and HSE06 in our DFT code. HSE06 relaxed it at that spin, aiming at forces under 0.05 eV/Å. Each method was then made self-consistent at that one structure and spin, from HSE06's orbitals. The contact term includes VASP's perturbative term for the core's polarisation at O, which VASP finds with a GGA's potential in every method. It leaves out the frozen core's polarisation at Hf and Sn. No quadrupole coupling is given for Hf, as the field gradient there depends too much on the PAW file or on spin–orbit coupling. The calculation is scalar-relativistic, with no spin–orbit coupling, and so has no g shift and no orbital term. It has no vibrations either. Nuclear spins, moments and abundances are from EasySpin's table, after Stone (IAEA INDC(NDS)-0658 and 0650).", "lab_check": "For nuclei other than transition-metal guests' own, the method passed its check against 73 measured couplings of 45 centres: HSE06's median error in a coupling's size was 7%, with 65 within 30%. DD-PBE0's was 7%, r²SCAN's 10% and PBEsol's 19%. HSE06's median error in 16 measured quadrupole couplings' sizes was 8%, and 58 of 71 centres had the point group of their source's model. Signs weren't checked, and many of the measured values were read from abstracts or from others' tables. Another 8 measured centres have no finished calculation.", "known_error": "In tests in HSE06 on a few centres, the largest coupling of the atom with the most spin changed by up to 7% in a cell twice as large (5 centres, in SiC, AlN, Si₃N₄ and HfO₂), by up to 3% with a higher cutoff and finer grids (9 centres), and by under 1% when relaxed further (10). In the first two of those tests, weaker couplings changed by up to 11% and 6%. All of those were at the Γ point. For five more centres in smaller cells of InGaZnO₄, In₂O₃ and ZnO, three of them at a mean-value point, the higher cutoff and finer grids changed none by over 4%. In narrower gaps the spin reaches further, and the errors are larger: for Se⁺ in Si, in PBEsol, 512 sites on a mesh changed the nearest Si's coupling by about 20%, and a weaker one by over a factor of two. Each PAW file was tested on a few small radicals or free ions, against all-electron X2C in PySCF in the same functional, with the coupling's operator by our own code. Each isotope below has VASP's error in a for the worst test with s-like spin, and for the worst with pure p or d spin, whose a comes from polarisation alone, where there was such a test. Those errors are percentages of the all-electron HSE06 value, and a positive one lies on the side away from zero. With p or d spin, much of r²SCAN's and PBEsol's difference from HSE06 in a is this error in the core's treatment, so b and the atoms' spins compare the functionals more fairly. The field gradients weren't tested in that way. Quadrupole couplings of B, Zn, Ga, Ge and In may be somewhat off. Searching 61 defects again, with three times the random moves, found a lower state at 7 of their 183 stable charges (4%).", "definitions": "Couplings are for H = S·A·I, with the state's whole spin S, and include the sign of the isotope's magnetic moment. The isotropic part a is the contact term. The axial part b is half of the dipolar principal value of largest size, so an axial tensor has a + 2b along its axis and a − b across it. At g = 2, 28.0 MHz splits a line by 1 mT. Vzz is the electric field gradient's principal value of largest size, and η is |Vxx − Vyy|/|Vzz|. In the methods other than HSE06, b and Vzz are from the principal values whose axes lie nearest to HSE06's. An atom's spin is the net spin, in electrons, of all the space that is nearer to it than to any other atom, so a vacancy's is shared among its neighbours. The parts by angular momentum are those within its PAW sphere, which misses much of a diffuse orbital and can take in some of a neighbour's. Places are in Å from the defect's middle. They and the axes are in the Cartesian frame of the primitive cell below. A small v is a vacancy.", "notes": ["In the search this charge was never the lowest, at any Fermi level in the gap, so it would be seen only out of equilibrium, as after light or irradiation."], "structure_in_HSE06": {"in_words": "One H lies between the sites, with 1 O at 0.97 Å. One Sn lies on a 7-fold site of Hf, with 7 O at 2.05 to 2.56 Å. Those two atoms are 2.67 Å apart.", "atoms_as_element_x_y_z_spin": ["H 0.35 1.28 -0.09 0.00", "Sn -0.35 -1.28 0.09 0.42", "O 0.77 0.59 -0.62 0.06", "O 1.37 2.95 0.27 0.00", "O 1.48 -2.20 0.30 0.07", "O 0.39 -0.47 1.95 0.04", "O -1.50 -2.74 1.23 0.05", "O -1.09 -2.68 -1.49 0.10", "O -0.99 2.60 -1.42 0.00", "O -2.02 0.04 1.05 0.06", "Hf 2.69 1.52 -0.45 0.01", "O -1.40 2.50 1.18 0.00", "O -1.54 0.02 -1.76 0.06", "Hf 0.04 1.07 -2.68 0.00", "O 1.82 2.12 -2.33 0.00", "Hf -0.36 4.08 0.00 0.00", "Hf -2.58 1.43 -0.45 0.01", "Hf -0.82 1.02 2.64 0.01"]}, "spin_on_all_atoms_by_element": {"HSE06": {"H": 0.0, "Hf": 0.07, "O": 0.51, "Sn": 0.42}, "DD-PBE0": {"H": 0.0, "Hf": 0.07, "O": 0.52, "Sn": 0.41}, "r²SCAN": {"H": 0.0, "Hf": 0.09, "O": 0.51, "Sn": 0.4}, "PBEsol": {"H": 0.0, "Hf": 0.1, "O": 0.53, "Sn": 0.36}}, "isotopes": {"¹¹⁹Sn": {"I": "1/2", "γ/2π_MHz/T": -15.966, "natural_abundance_percent": 8.59, "tests_on_radicals": {"with s-like spin": {"all_electron_a_in_HSE06_MHz": -4108, "VASP's_error_percent": {"HSE06": -2, "r²SCAN": -3, "PBEsol": 4}}, "with pure p spin": {"all_electron_a_in_HSE06_MHz": -1134, "VASP's_error_percent": {"HSE06": -9, "r²SCAN": -22, "PBEsol": 8}}, "VASP's_error_in_b_in_HSE06_percent": 0}}, "¹H": {"I": "1/2", "γ/2π_MHz/T": 42.577, "natural_abundance_percent": 99.9885, "tests_on_radicals": {"with s-like spin": {"all_electron_a_in_HSE06_MHz": 1440, "VASP's_error_percent": {"HSE06": 0, "r²SCAN": 1, "PBEsol": 0}}}}, "¹⁷O": {"I": "5/2", "γ/2π_MHz/T": -5.774, "Q_barn": -0.0256, "natural_abundance_percent": 0.038, "tests_on_radicals": {"with s-like spin": {"all_electron_a_in_HSE06_MHz": -275, "VASP's_error_percent": {"HSE06": 3, "r²SCAN": 15, "PBEsol": 6}}, "with pure p spin": {"all_electron_a_in_HSE06_MHz": -58.8, "VASP's_error_percent": {"HSE06": 5, "r²SCAN": 69, "PBEsol": 19}}, "VASP's_error_in_b_in_HSE06_percent": 2}}, "¹⁷⁷Hf": {"I": "7/2", "γ/2π_MHz/T": 1.728, "Q_barn": 3.37, "natural_abundance_percent": 18.6, "tests_on_radicals": {"with pure d spin": "none", "with s-like spin": {"all_electron_a_in_HSE06_MHz": 511, "VASP's_error_percent": {"HSE06": 10, "r²SCAN": 10, "PBEsol": 12}}, "VASP's_error_in_b_in_HSE06_percent": -7}}}, "about_the_shells": "No symmetry was imposed on the runs. The approximate point group has those of the crystal's operations that keep the nearby atoms within 0.07 Å (0.2 Å in a flexible network, if its bonds match), and the main spins and their couplings within 15%, in HSE06 or on a mesh if one was run. Spins and tensors are averaged over it, since the supercell and its k-point often have less symmetry than the defect. Where they split like nuclei by more than that, the group found is too low. A shell is the nuclei of one element that lie about as far from the defect's middle and whose principal values match within about 5% of the largest, by symmetry or by chance. Its values are their mean, and its place, neighbours and axis are those of one of them. Only the defect's own atoms, those with the most spin and the most strongly coupled are given, and none that lies nearly as close to the defect's image in the next cell. The values are for one frozen structure, whose spin can be gathered on fewer atoms than ESR finds. A real centre that hops or tunnels between like distortions shows their average, and one on another of the host's sites may differ.", "approximate_point_group": "C1", "shells": [{"nucleus": "¹¹⁹Sn", "count": 1, "role": "the defect's own and the one with the most spin in HSE06", "place_Å": "-0.35 -1.28 0.09", "neighbours": "6 O at 2.05 to 2.34 Å", "spin_on_each_atom": {"HSE06": 0.416, "DD-PBE0": 0.41, "r²SCAN": 0.4, "PBEsol": 0.359}, "spin_in_its_sphere_in_HSE06": {"s": 0.536, "p": 0.041, "d": -0.002, "f": 0.002}, "isotropic_a_MHz": {"HSE06": -26026, "DD-PBE0": -25811, "r²SCAN": -27106, "PBEsol": -23181}, "axial_b_MHz": {"HSE06": -70.8, "DD-PBE0": -69.0, "r²SCAN": -67.7, "PBEsol": -53.8}, "principal_values_in_HSE06_MHz": [-26168, -25961, -25950]}, {"nucleus": "¹H", "count": 1, "role": "the defect's own", "place_Å": "0.35 1.28 -0.09", "from_the_nearest_atom_with_the_most_spin_Å": 2.67, "neighbours": "1 O at 0.97 Å and 1 Hf at 2.38 Å", "spin_on_each_atom": {"HSE06": 0.004, "DD-PBE0": 0.004, "r²SCAN": 0.004, "PBEsol": 0.004}, "spin_in_its_sphere_in_HSE06": {"s": -0.001}, "isotropic_a_MHz": {"HSE06": -3.41, "DD-PBE0": -3.28, "r²SCAN": -3.15, "PBEsol": -2.56}, "axial_b_MHz": {"HSE06": 3.67, "DD-PBE0": 3.63, "r²SCAN": 3.57, "PBEsol": 3.22}, "principal_values_in_HSE06_MHz": [-9.81, -4.34, 3.92], "axis_of_b_in_HSE06": "-0.02 0.96 0.28"}, {"nucleus": "¹⁷O", "count": 1, "place_Å": "-1.09 -2.68 -1.49", "from_the_nearest_atom_with_the_most_spin_Å": 2.24, "neighbours": "3 Hf at 2.12 to 2.20 Å and 1 Sn at 2.24 Å", "spin_on_each_atom": {"HSE06": 0.097, "DD-PBE0": 0.097, "r²SCAN": 0.095, "PBEsol": 0.093}, "spin_in_its_sphere_in_HSE06": {"s": 0.012, "p": 0.064}, "isotropic_a_MHz": {"HSE06": -106, "DD-PBE0": -104, "r²SCAN": -105, "PBEsol": -89.2}, "core's_part_of_a_in_HSE06_MHz": 9.43, "axial_b_MHz": {"HSE06": -13.1, "DD-PBE0": -13.2, "r²SCAN": -12.8, "PBEsol": -12.1}, "principal_values_in_HSE06_MHz": [-132, -92.8, -92.3], "axis_of_b_in_HSE06": "0.36 0.67 0.65", "quadrupole_coupling_eQVzz/h_MHz": {"HSE06": -1.09, "DD-PBE0": -1.1, "r²SCAN": -1.1, "PBEsol": -1.24}, "η_in_HSE06": 0.33}, {"nucleus": "¹⁷O", "count": 1, "place_Å": "0.77 0.59 -0.62", "from_the_nearest_atom_with_the_most_spin_Å": 2.29, "neighbours": "1 H at 0.97 Å, 2 Hf at 2.14 to 2.24 Å and 1 Sn at 2.29 Å", "spin_on_each_atom": {"HSE06": 0.062, "DD-PBE0": 0.062, "r²SCAN": 0.061, "PBEsol": 0.06}, "spin_in_its_sphere_in_HSE06": {"s": 0.009, "p": 0.041}, "isotropic_a_MHz": {"HSE06": -81.4, "DD-PBE0": -80.5, "r²SCAN": -81.0, "PBEsol": -69.2}, "core's_part_of_a_in_HSE06_MHz": 5.89, "axial_b_MHz": {"HSE06": -8.7, "DD-PBE0": -8.74, "r²SCAN": -8.57, "PBEsol": -8.14}, "principal_values_in_HSE06_MHz": [-98.8, -72.8, -72.5], "axis_of_b_in_HSE06": "0.47 0.84 -0.26", "quadrupole_coupling_eQVzz/h_MHz": {"HSE06": -6.39, "DD-PBE0": -6.38, "r²SCAN": -6.48, "PBEsol": -5.78}, "η_in_HSE06": 0.24}, {"nucleus": "¹⁷O", "count": 1, "place_Å": "1.48 -2.20 0.30", "from_the_nearest_atom_with_the_most_spin_Å": 2.05, "neighbours": "2 Hf at 2.02 to 2.10 Å and 1 Sn at 2.05 Å", "spin_on_each_atom": {"HSE06": 0.069, "DD-PBE0": 0.07, "r²SCAN": 0.068, "PBEsol": 0.071}, "spin_in_its_sphere_in_HSE06": {"s": 0.008, "p": 0.052}, "isotropic_a_MHz": {"HSE06": -70.8, "DD-PBE0": -70.3, "r²SCAN": -70.7, "PBEsol": -63.6}, "core's_part_of_a_in_HSE06_MHz": 7.91, "axial_b_MHz": {"HSE06": -10.8, "DD-PBE0": -10.9, "r²SCAN": -10.5, "PBEsol": -10.4}, "principal_values_in_HSE06_MHz": [-92.3, -60.1, -59.9], "axis_of_b_in_HSE06": "0.87 -0.36 0.33", "quadrupole_coupling_eQVzz/h_MHz": {"HSE06": -2.25, "DD-PBE0": -2.23, "r²SCAN": -2.11, "PBEsol": -2.19}, "η_in_HSE06": 0.45}, {"nucleus": "¹⁷O", "count": 1, "place_Å": "-2.02 0.04 1.05", "from_the_nearest_atom_with_the_most_spin_Å": 2.34, "neighbours": "3 Hf at 2.12 to 2.22 Å and 1 Sn at 2.34 Å", "spin_on_each_atom": {"HSE06": 0.064, "DD-PBE0": 0.064, "r²SCAN": 0.061, "PBEsol": 0.061}, "spin_in_its_sphere_in_HSE06": {"s": 0.006, "p": 0.039}, "isotropic_a_MHz": {"HSE06": -49.3, "DD-PBE0": -48.5, "r²SCAN": -49.3, "PBEsol": -39.6}, "core's_part_of_a_in_HSE06_MHz": 5.95, "axial_b_MHz": {"HSE06": -8.18, "DD-PBE0": -8.18, "r²SCAN": -7.7, "PBEsol": -7.25}, "principal_values_in_HSE06_MHz": [-65.6, -41.1, -41.0], "axis_of_b_in_HSE06": "-0.57 0.55 0.61", "quadrupole_coupling_eQVzz/h_MHz": {"HSE06": -0.73, "DD-PBE0": -0.76, "r²SCAN": -0.89, "PBEsol": -0.94}, "η_in_HSE06": 0.78}, {"nucleus": "¹⁷O", "count": 1, "place_Å": "-1.50 -2.74 1.23", "from_the_nearest_atom_with_the_most_spin_Å": 2.18, "neighbours": "3 Hf at 2.11 to 2.25 Å and 1 Sn at 2.18 Å", "spin_on_each_atom": {"HSE06": 0.047, "DD-PBE0": 0.047, "r²SCAN": 0.045, "PBEsol": 0.047}, "spin_in_its_sphere_in_HSE06": {"s": 0.006, "p": 0.028}, "isotropic_a_MHz": {"HSE06": -50.6, "DD-PBE0": -50.4, "r²SCAN": -49.5, "PBEsol": -45.7}, "core's_part_of_a_in_HSE06_MHz": 4.08, "axial_b_MHz": {"HSE06": -6.1, "DD-PBE0": -6.14, "r²SCAN": -5.78, "PBEsol": -5.68}, "principal_values_in_HSE06_MHz": [-62.8, -44.6, -44.4], "axis_of_b_in_HSE06": "0.46 0.71 -0.53", "quadrupole_coupling_eQVzz/h_MHz": {"HSE06": -1.92, "DD-PBE0": -1.92, "r²SCAN": -1.95, "PBEsol": -1.97}, "η_in_HSE06": 0.22}, {"nucleus": "¹⁷⁷Hf", "count": 1, "place_Å": "0.06 -4.14 -2.61", "from_the_nearest_atom_with_the_most_spin_Å": 3.95, "neighbours": "7 O at 2.06 to 2.23 Å", "spin_on_each_atom": {"HSE06": 0.007, "DD-PBE0": 0.007, "r²SCAN": 0.008, "PBEsol": 0.009}, "spin_in_its_sphere_in_HSE06": {"d": 0.006}, "isotropic_a_MHz": {"HSE06": 7.07, "DD-PBE0": 7.31, "r²SCAN": 6.67, "PBEsol": 8.2}, "axial_b_MHz": {"HSE06": 0.77, "DD-PBE0": 0.79, "r²SCAN": 0.74, "PBEsol": 0.83}, "principal_values_in_HSE06_MHz": [8.62, 6.49, 6.12], "axis_of_b_in_HSE06": "0.80 -0.52 -0.30"}], "agreement_between_methods": {"about": "Each is against HSE06. The overlap is 1 − Σ|s − s′|/Σ(|s| + |s′|) over all atoms, and is 1 where their spins are the same. The counts and the mean are over the shells above that have a principal value of 5 MHz or more in HSE06, and the mean is of the changes' sizes, in the principal value whose axis lies nearest to that of HSE06's largest. DD-PBE0 has nearly HSE06's share of exact exchange in this host, so their agreement is little test.", "DD-PBE0": {"overlap_of_the_atoms'_spins": 0.99, "shells_with_the_same_sign_of_a": "8 of 8", "same_strongest_shell": true, "mean_change_in_the_largest_principal_value_percent": 1}, "r²SCAN": {"overlap_of_the_atoms'_spins": 0.97, "shells_with_the_same_sign_of_a": "8 of 8", "same_strongest_shell": true, "mean_change_in_the_largest_principal_value_percent": 2}, "PBEsol": {"overlap_of_the_atoms'_spins": 0.93, "shells_with_the_same_sign_of_a": "8 of 8", "same_strongest_shell": true, "mean_change_in_the_largest_principal_value_percent": 13}}, "host_crystal": {"space_group": "P2_1/c", "primitive_cell_Å": ["5.1136 0.0000 -0.0068", "0.0000 5.1816 0.0000", "-0.8647 0.0000 5.2237"], "supercell_matrix": [[-1, 2, -1], [1, 2, 1], [2, -1, -1]], "nearest_image_Å": 12.4}, "run_times": ["a rough start in PBEsol or PBEsol+U, an HSE06 relaxation, and the couplings in HSE06 and then in the three other methods, in VASP (145 atoms): 8,849 s on 16 vCPUs (AMD EPYC)."]}